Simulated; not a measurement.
{"series": "one dangling bond's passivants (at H116, a dangling bond on Si, backed by two Si and one Ge) in a stack of HfO₂/SiO₂ on Si₀.₅Ge₀.₅(001), by the passivant", "what_changes": "the passivant", "about": "These values are gathered from the members' own records, and the series may have further members that aren't given here. A pair of members is compared in the methods that have both. The methods disagree on it if two put it in opposite orders, each by more than any stated margin, and it's otherwise too close to tell if one is within that margin. Signs are counted likewise. A percentage is null where the mean size is within the margin. Agreement between methods doesn't show that they're right.", "quantities": [{"quantity": "the binding energy against the free atoms or radicals, in eV, with the Fermi level at mid-gap in Si₀.₅Ge₀.₅", "methods_and_checks": ["Plane-wave PAW DFT, with waves that fade out about a cutoff of 510 eV and end at 561, the one k-point (¼, ¼, ¼) and 0.01 eV of Gaussian smearing. The meta-GGA r²SCAN and the screened hybrid HSE06 each relaxed all the atoms, at a fixed lattice. The learned potential PET-MAD proposed the forms. Each defect is in its lowest held charge, and a group such as OH is whole unless a note says otherwise. A layer's band edges are calculated apart, in the same functional on a k-mesh, and lined up by the potential at its inner atoms. They are the bulk material's, and lack a thin layer's confinement, though a monolayer's are those of the lone sheet. A crystal's have r²SCAN's shift from spin–orbit coupling, which nothing else has, and a glass's lie in the tails of its bands. Against 10 measured activation energies of H₂'s reaction with dangling bonds and of the H's loss, with zero-point terms, HSE06 was 0.35 eV off on average (16% of their size). That missed our marks, but beat predicting no change between like cases. The others' mean misses were: HISS 0.36 eV (17%), r²SCAN 0.39 eV (18%). At the Si and Ge of a channel, its barriers counted from H₂ in the gas were on average 0.33 eV too low (21%), and its energies to free an H atom 0.48 eV too high (18%). Some of the measured barriers count from H₂ dissolved in the oxide, which could move that first error by 0.1 eV (6%) either way. Those are all in Si, SiGe, SiC or SiO₂, and no other material's, passivant's or step's energy was checked. r²SCAN's anharmonic X–H stretches were on average 2.6% from 12 measured ones, some of them on free surfaces. That failed our check, as it did no better between like cases than predicting no change. Against 10 measured levels of dangling bonds at Si and SiC under SiO₂, HSE06 was 0.58 eV off on average (28% of the gap). That failed our check, as it did no better between like cases than predicting no change. On Si its +1/0 levels were on average 0.31 eV too low (28%), and its 0/−1 levels 0.13 eV too high (12%). On SiC those of a C adatom over a second-layer C, which may not be the measured centre, were 2.01 eV too high (62%). Against 46 measured levels of main-group defects in bulk crystals, placed in the middle of such stacks' channels, HSE06 gave a value for 43, and was 0.13 eV off on average (7% of the gap). That missed our marks, but beat predicting no change between like cases. Against 24 measured levels of transition metals placed likewise, HSE06 was 0.18 eV off on average (13% of the gap). That passed our check. Against 9 measured levels in insulators, which are less surely assigned, HSE06 gave a value for 7, and was 0.54 eV off on average (8% of the insulator's calculated gap), mostly too low. That missed our marks, but beat predicting no change between like cases. Against 36 measured valence offsets at insulators, HSE06 was 0.73 eV off on average (36% of their size), mostly too low. That missed our marks, but beat predicting no change between like cases. HSE06's isotropic hyperfine couplings were a median of 22% from 9 measured ones. That missed our marks, but beat predicting no change between like cases. For HfO₂/SiO₂ on Si₀.₅Ge₀.₅(001), the HSE06 barrier for holes from amorphous HfO₂ into amorphous SiO₂, as a mean over its interfaces, is 0.54 eV (53%) under the median of 2 laboratories' measurements. For HfO₂/SiO₂ on Si₀.₅Ge₀.₅(001), the HSE06 barrier for electrons from Si₀.₅Ge₀.₅ into amorphous SiO₂, as a mean over its interfaces, is 0.75 eV (24%) under one laboratory's measurement. "], "members": [{"member": "F", "note": "At mid-gap HSE06 has the charge −1 when bare, and 0 with the passivant. The stack was built round an H atom at this site, so a larger passivant may have less room than one that was there as the insulator grew.", "HSE06": 5.27, "HISS": 5.48, "r²SCAN": 5.39}, {"member": "H", "note": "At mid-gap HSE06 has the charge −1 when bare, and 0 with the passivant.", "HSE06": 3.22, "HISS": 3.38, "r²SCAN": 3.2}], "agreement": {"margin": 0.05, "all methods": {"on_each_member's_sign": {"agree": 2, "disagree": 0}, "on_each_pair's_order": {"agree": 1, "disagree": 0}}, "HISS against HSE06": {"on_each_member's_sign": {"agree": 2, "disagree": 0}, "on_each_pair's_order": {"agree": 1, "disagree": 0}, "mean_difference": 0.185, "mean_absolute_difference_as_percent_of_the_mean_size": 4.4, "mean_absolute_difference_in_changes_between_members_as_percent_of_their_mean_size": 2.4}, "r²SCAN against HSE06": {"on_each_member's_sign": {"agree": 2, "disagree": 0}, "on_each_pair's_order": {"agree": 1, "disagree": 0}, "mean_difference": 0.05, "mean_absolute_difference_as_percent_of_the_mean_size": 1.6, "mean_absolute_difference_in_changes_between_members_as_percent_of_their_mean_size": 6.8}}}, {"quantity": "the energy that passivation takes up, in eV, with atoms exchanged with their elements and the Fermi level at mid-gap in Si₀.₅Ge₀.₅", "methods_and_checks": ["Plane-wave PAW DFT, with waves that fade out about a cutoff of 510 eV and end at 561, the one k-point (¼, ¼, ¼) and 0.01 eV of Gaussian smearing. The meta-GGA r²SCAN and the screened hybrid HSE06 each relaxed all the atoms, at a fixed lattice. The learned potential PET-MAD proposed the forms. Each defect is in its lowest held charge, and a group such as OH is whole unless a note says otherwise. A layer's band edges are calculated apart, in the same functional on a k-mesh, and lined up by the potential at its inner atoms. They are the bulk material's, and lack a thin layer's confinement, though a monolayer's are those of the lone sheet. A crystal's have r²SCAN's shift from spin–orbit coupling, which nothing else has, and a glass's lie in the tails of its bands. Against 10 measured activation energies of H₂'s reaction with dangling bonds and of the H's loss, with zero-point terms, HSE06 was 0.35 eV off on average (16% of their size). That missed our marks, but beat predicting no change between like cases. The others' mean misses were: HISS 0.36 eV (17%), r²SCAN 0.39 eV (18%). At the Si and Ge of a channel, its barriers counted from H₂ in the gas were on average 0.33 eV too low (21%), and its energies to free an H atom 0.48 eV too high (18%). Some of the measured barriers count from H₂ dissolved in the oxide, which could move that first error by 0.1 eV (6%) either way. Those are all in Si, SiGe, SiC or SiO₂, and no other material's, passivant's or step's energy was checked. r²SCAN's anharmonic X–H stretches were on average 2.6% from 12 measured ones, some of them on free surfaces. That failed our check, as it did no better between like cases than predicting no change. Against 10 measured levels of dangling bonds at Si and SiC under SiO₂, HSE06 was 0.58 eV off on average (28% of the gap). That failed our check, as it did no better between like cases than predicting no change. On Si its +1/0 levels were on average 0.31 eV too low (28%), and its 0/−1 levels 0.13 eV too high (12%). On SiC those of a C adatom over a second-layer C, which may not be the measured centre, were 2.01 eV too high (62%). Against 46 measured levels of main-group defects in bulk crystals, placed in the middle of such stacks' channels, HSE06 gave a value for 43, and was 0.13 eV off on average (7% of the gap). That missed our marks, but beat predicting no change between like cases. Against 24 measured levels of transition metals placed likewise, HSE06 was 0.18 eV off on average (13% of the gap). That passed our check. Against 9 measured levels in insulators, which are less surely assigned, HSE06 gave a value for 7, and was 0.54 eV off on average (8% of the insulator's calculated gap), mostly too low. That missed our marks, but beat predicting no change between like cases. Against 36 measured valence offsets at insulators, HSE06 was 0.73 eV off on average (36% of their size), mostly too low. That missed our marks, but beat predicting no change between like cases. HSE06's isotropic hyperfine couplings were a median of 22% from 9 measured ones. That missed our marks, but beat predicting no change between like cases. For HfO₂/SiO₂ on Si₀.₅Ge₀.₅(001), the HSE06 barrier for holes from amorphous HfO₂ into amorphous SiO₂, as a mean over its interfaces, is 0.54 eV (53%) under the median of 2 laboratories' measurements. For HfO₂/SiO₂ on Si₀.₅Ge₀.₅(001), the HSE06 barrier for electrons from Si₀.₅Ge₀.₅ into amorphous SiO₂, as a mean over its interfaces, is 0.75 eV (24%) under one laboratory's measurement. "], "members": [{"member": "F", "note": "At mid-gap HSE06 has the charge −1 when bare, and 0 with the passivant. The stack was built round an H atom at this site, so a larger passivant may have less room than one that was there as the insulator grew.", "HSE06": -4.49, "HISS": -4.84, "r²SCAN": -4.53}, {"member": "H", "note": "At mid-gap HSE06 has the charge −1 when bare, and 0 with the passivant.", "HSE06": -0.96, "HISS": -1.12, "r²SCAN": -0.86}], "agreement": {"margin": 0.05, "all methods": {"on_each_member's_sign": {"agree": 2, "disagree": 0}, "on_each_pair's_order": {"agree": 1, "disagree": 0}}, "HISS against HSE06": {"on_each_member's_sign": {"agree": 2, "disagree": 0}, "on_each_pair's_order": {"agree": 1, "disagree": 0}, "mean_difference": -0.255, "mean_absolute_difference_as_percent_of_the_mean_size": 9.4, "mean_absolute_difference_in_changes_between_members_as_percent_of_their_mean_size": 5.4}, "r²SCAN against HSE06": {"on_each_member's_sign": {"agree": 2, "disagree": 0}, "on_each_pair's_order": {"agree": 1, "disagree": 0}, "mean_difference": 0.03, "mean_absolute_difference_as_percent_of_the_mean_size": 2.6, "mean_absolute_difference_in_changes_between_members_as_percent_of_their_mean_size": 4.0}}}]}